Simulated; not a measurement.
{"formula": "Ag2MgSiSe4", "space_group": "I-42m", "property": "Seebeck coefficient against doping and temperature", "of": {"carriers": "holes"}, "method": {"name": "Boltzmann equation at a constant relaxation time, on HSE06's bands with spin–orbit coupling, as our own script fitted them to its levels and r²SCAN's", "program": "The DFT code and BoltzTraP2 26.3.1", "known_error": "In our only tests with gaps over 1 eV in r²SCAN, on three oxides and TiCoSb, whose gaps reach 2.2 eV, it fell short of all 14 measured coefficients, typically by a third."}, "notes": ["BoltzTraP2 interpolated the bands from 148 k-points that symmetry leaves distinct, and misses further points near the edges by about 1 meV.", "Each mass is that of one parabolic band with as many holes and the same conductivity or Seebeck coefficient.", "The values without an axis are for grains of all orientations side by side.", "While one sign of carrier conducts, the coefficient depends on how the relaxation time changes with energy, and not on its length. The second set of values has scattering in proportion to the density of states, which in doped crystals missed measurements by more, nearly always falling short, and sometimes had the wrong sign.", "The highest power factor is sought among the dopings of 10¹⁷ to 10²¹ per cm³ that give the coefficient the carriers' own sign, and leave the Fermi level within 0.5 eV of the gap.", "Doping only moves the Fermi level in the static crystal's bands, which is crude at 10²¹ per cm³. Phonon drag and polarons are left out, and whether the crystal can be so doped or so heated isn't calculated.", "The remaining notes are on the crystal's structure and ground state.", "r²SCAN+rVV10 puts Cu's and Ag's filled d levels too high, so such a compound's gap is typically 0.6 to 1.1 eV too narrow, and can close."], "values": {"net_doping_per_cm3": [1e+18, 1e+19, 1e+20, 1e+21], "seebeck_coefficient_microvolt_per_K": {"300 K": [594, 400, 219, 72], "600 K": [698, 500, 305, 128], "900 K": [748, 550, 353, 164]}, "seebeck_coefficient_with_scattering_by_density_of_states_microvolt_per_K": {"300 K": [427, 238, 109, 32], "600 K": [590, 393, 211, 70], "900 K": [666, 469, 276, 107]}, "seebeck_coefficient_by_axis_microvolt_per_K": {"a": {"300 K": [600, 404, 221, 71], "600 K": [698, 500, 305, 127], "900 K": [747, 549, 352, 163]}, "c": {"300 K": [572, 379, 211, 78], "600 K": [699, 501, 308, 134], "900 K": [754, 555, 359, 171]}}, "conductivity_over_relaxation_time_1e18_per_ohm_m_s": {"300 K": [0.029, 0.28, 2.7, 22], "600 K": [0.023, 0.23, 2.3, 20], "900 K": [0.019, 0.19, 1.9, 17]}, "conductivity_over_relaxation_time_by_axis_1e18_per_ohm_m_s": {"a": {"300 K": [0.035, 0.35, 3.3, 28], "600 K": [0.029, 0.29, 2.8, 24], "900 K": [0.024, 0.24, 2.4, 21]}, "c": {"300 K": [0.017, 0.16, 1.4, 12], "600 K": [0.013, 0.13, 1.2, 11], "900 K": [0.011, 0.11, 1.1, 9.5]}}, "fermi_level_below_the_valence_band_top_eV": {"300 K": [-0.09, -0.03, 0.04, 0.16], "600 K": [-0.27, -0.15, -0.03, 0.13], "900 K": [-0.47, -0.3, -0.11, 0.09]}, "conductivity_mass_in_electron_masses": {"300 K": [0.98, 0.99, 1.0, 1.3], "600 K": [1.2, 1.2, 1.2, 1.4], "900 K": [1.4, 1.4, 1.5, 1.7]}, "seebeck_mass_in_electron_masses": {"300 K": [2.2, 2.2, 2.4, 2.5], "600 K": [2.4, 2.4, 2.5, 2.5], "900 K": [2.4, 2.4, 2.4, 2.3]}, "highest_power_factor_over_relaxation_time_1e10_W_per_m_K2_s": {"300 K": 15, "600 K": 34, "900 K": 46}, "doping_at_that_power_factor_per_cm3": {"300 K": 3e+20, "600 K": 6e+20, "900 K": 9e+20}, "seebeck_coefficient_at_that_power_factor_microvolt_per_K": {"300 K": 145, "600 K": 160, "900 K": 176}, "gap_of_these_bands_eV": 1.8}, "structure": {"cell": {"a": 5.743, "c": 12.034}, "sites": [["Ag", "4d", 0, 0.5, 0.25], ["Mg", "2a", 0, 0, 0], ["Si", "2b", 0, 0, 0.5], ["Se", "8i", 0.2267, 0.2267, 0.3874]], "relaxed_in": "r²SCAN+rVV10", "starting_structure": "a calculated one, made by putting other elements into a structure from the Materials Project or the Crystallography Open Database and relaxing it with the learned potential PET-OMat"}, "ground_state": {"method": "r²SCAN+rVV10", "program": "dft", "energy_above_hull_meV_per_atom": 55, "magnetic_order": "none"}, "notes_on_the_results": {"notes": ["The bands are r²SCAN's, corrected by a fit to HSE06's own levels at 41 k-points. Near the edges the fit misses a point that is left out of it by about 2 meV, on average.", "The bands have a gap of 1.80 eV, against a gap of 1.26 eV in r²SCAN with spin–orbit coupling.", "Within 0.3 eV of their top, the valence bands have maxima at Γ (one valley), at the zone-boundary point k = (0.5, 0.5, 0) (one valley, 0.04 eV lower) and at Γ (one valley, 0.11 eV lower). Here k is in the reciprocal axes of the conventional cell. Valleys with a barrier of under 15 meV between them count as one."]}, "run_times": {"this_property": ["r²SCAN single point, 2 runs (8 atoms): 7 s (75 k-points) and 11 s (200 k-points) on 4 vCPUs (AMD EPYC).", "r²SCAN single point with band energies, 3 runs (8 atoms, 75 k-points): from 8 s (bands at 10 k-points) to 17 s (bands at 50 k-points) on 4 vCPUs (AMD EPYC), summing to 35 s.", "r²SCAN+SOC single point with band energies, 3 runs (8 atoms, 75 k-points): from 13 s (bands at 27 k-points) to 34 s (bands at 101 k-points) on 16 vCPUs (AMD EPYC), summing to 63 s.", "r²SCAN+SOC single point with band energies, 4 runs (8 atoms, 75 k-points): from 21 s (bands at 3 k-points) to 26 s (bands at 11 k-points) on 4 vCPUs (AMD EPYC), summing to 92 s.", "Gaussian-process model of a hybrid's correction to the bands, 3 runs: 1 s each on 4 vCPUs (Intel Xeon), summing to 3 s.", "HSE06+SOC single point with band energies, 2 runs (8 atoms, 16 k-points, light settings): 1.8 min (bands at 16 k-points) and 2.3 min (bands at 20 k-points) on 16 vCPUs (AMD EPYC).", "BoltzTraP2, band interpolation and Boltzmann transport (8 atoms, 10 bands, 148 irreducible k-points): 7 s on 4 vCPUs (Intel Xeon).", "BoltzTraP2, band interpolation and search for valleys (8 atoms, 10 bands, 148 irreducible k-points): 7 s on 4 vCPUs (Intel Xeon).", "Together these used 93 vCPU-minutes."]}}